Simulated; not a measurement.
{"formula": "Mg3Ta2O8", "space_group": "Cmce", "property": "refractive index and optical absorption", "method": {"name": "r²SCAN by independent particles, moved to HSE06's gap, without excitons, local fields, phonons or spin–orbit coupling", "program": "dft", "known_error": "In our tests on 54 crystals with direct gaps over 1.2 eV, it missed the refractive index measured below the gap by 3% on average, while Abbe numbers were about a quarter too high, and absorption near the edge was often only half the measured."}, "notes": ["The onsets share the error of HSE06's gap. In our tests on 35 oxides of early transition metals to which it gave over 4 eV, HSE06's gap was always wider than the measured one, mostly an edge of absorption, by 1.0 eV on average.", "The remaining notes are on the crystal's structure and ground state.", "In a wide-gap oxide of Ti, V, Nb, Ta, Mo or W, the gap in r²SCAN is typically 0 to 15% below the measured edge of absorption, by our tests."], "caution": "The crystal's structure or ground state is in some doubt; see the notes after the results.", "structure": {"cell": {"a": 6.126, "b": 11.873, "c": 8.571}, "sites": [["Mg", "4a", 0, 0, 0], ["Mg", "8e", 0.25, 0.1309, 0.25], ["Ta", "8f", 0, 0.1246, 0.6175], ["O", "8f", 0, 0.0003, 0.2428], ["O", "8f", 0, 0.2431, 0.232], ["O", "16g", 0.2421, 0.116, 0.4913]], "relaxed_in": "r²SCAN", "starting_structure": "a guess, made by putting other elements into another crystal's structure, and relaxing or resizing it with learned potentials"}, "values": {"refractive_index_at_long_wavelengths": 1.86, "electronic_permittivity": 3.45, "refractive_index_at_589_nm": 1.88, "refractive_index_at_589_nm_by_polarisation": {"along a": 1.9, "along b": 1.87, "along c": 1.89}, "birefringence_at_long_wavelengths": 0.028, "birefringence_at_589_nm": 0.029, "abbe_number": 46, "onset_of_direct_absorption_at_1_per_μm_eV": 6.73, "onset_above_band_gap_eV": 0.43, "onset_of_direct_absorption_at_10_per_μm_eV": 6.95, "direct_absorption_at_589_nm_per_μm": 0, "efficiency_of_an_ideal_solar_cell_0.5_μm_thick_by_direct_absorption_percent": 0.0}, "ground_state": {"method": "r²SCAN", "program": "dft", "energy_above_hull_meV_per_atom": 77, "magnetic_order": "none"}, "notes_on_the_results": {"notes": ["Every transition is moved up by 0.92 eV, which makes the least direct gap 6.30 eV, as in HSE06. That is also its band gap.", "The transition across r²SCAN's least direct gap, at Γ, is forbidden or nearly so: its Kane energy 2|p|²/m is under 0.01 eV. The first transition at that point whose mean Kane energy is 1 eV or more lies 0.59 eV higher.", "Direct absorption that is under 1 per μm, but can still matter in a thick piece, begins at the least direct gap of 6.30 eV.", "Some polarisation reaches 1 per μm at 6.47 eV, and at 6.79 eV all of them do, a spread of 0.32 eV. By axis, it is first reached at 6.79 eV along a, 6.47 eV along b and 6.78 eV along c.", "Up to 13 eV, the mean ε₂, smoothed, has peaks of 6.9 at 7.9 eV and 6.0 at 10.0 eV.", "The remaining notes are on the crystal's structure and ground state.", "Another structure of this formula, one built by analogy with a form of Zn₃Ta₂O₈, in space group C2/c, lies 20 meV per atom below the crystal."]}, "run_times": {"this_property": ["HSE06 single point with band energies (26 atoms, 3×3×3 k-mesh, bands at 6 k-points): 34 s on 16 vCPUs (AMD EPYC).", "r²SCAN single point with independent-particle optics, 2 runs (26 atoms, 72 k-points): 27 s (1 k-point for the optics, 66 empty bands) and 7.0 min (91 empty bands) on 4 vCPUs (AMD EPYC).", "Together these used 39 vCPU-minutes."]}}